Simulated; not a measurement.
{"formula": "Zr4Fe7Si6", "space_group": "Im-3m", "property": "relaxed structure and formation energy", "method": {"name": "r²SCAN", "program": "dft", "known_error": "On magnetic metals in our tests, it missed measured formation enthalpies by 0.08 eV per atom and volumes by 2% on average. Its competing phases and elements may have used any of our builds. Put on one zero, their energies agreed within 0.13 meV per atom in nine of ten, but about one magnetic run in fifty ended in another state."}, "notes": ["A learned potential took the relaxation's first steps, and DFT finished it. No distortion of lower symmetry was looked for, except any that an order of spins or orbitals brings, so the crystal may be unstable against one.", "The hull is built from a list of measured and predicted phases of these elements, in the same method. Most of those were relaxed by a learned potential and then loosely by DFT, which in a few left the potential's cell as it was.", "In our tests the cohesive energies of 22 transition metals missed by 0.4 eV per atom on average, and a compound carries its elements' errors in proportion.", "The states at the Fermi level are averaged over about 0.1 eV.", "A label such as Fe1 counts that element's sites, in the structure's order.", "The formation energy is relative to ω-Zr (lower in r²SCAN than its usual form), ferromagnetic bcc Fe and diamond Si.", "Our list of phases has no other structure of this formula, so none was compared.", "r²SCAN puts the magnetic metals Cr, Fe and Co too low in energy beside many of their compounds, so one that has been made can seem unstable, most of all where that element is among its competing phases. In our tests, the formation energies of CoSb, Co₂P, Zr₂Co, HfCo₂, FeGe, FeSi and Cr₃Si lay about 0.1 to 0.2 eV per atom above measured ones, but those of Pt's alloys with Cr or Fe (CrPt₃, FePt, FePt₃ and Fe₃Pt) lay about as far below.", "A non-collinear magnetic order, of which none was calculated, may be lower.", "r²SCAN can give a metal moments that are too large, or that the real one lacks, and can choose the wrong order."], "caution": "Some of these results are doubtful; see the notes after them.", "values": {"formation_energy_eV_per_atom": -0.505, "energy_above_hull_meV_per_atom": 80, "cohesive_energy_eV_per_atom": 5.41, "band_gap_eV": 0.0, "states_at_fermi_level_per_eV_per_atom": 0.42, "unenhanced_sommerfeld_coefficient_mJ_per_K2_per_mol_of_atoms": 0.99, "density_g_per_cm3": 6.36, "volume_Å3_per_atom": 14.19, "magnetic_order": "antiferromagnetic", "kind_of_order_is_decided_in_this_method": false, "net_moment_μB_per_formula_unit": 0.0, "dimensions_of_bonding": 3, "is_polar": false, "nearest_neighbours_Å": {"Fe–Si": 2.4, "Zr–Fe": 2.77}, "neighbours": {"Zr": "6 Fe at 2.77 Å and 6 Si at 2.83 Å [distorted cuboctahedron]", "Fe1": "6 Si at 2.54 Å [octahedron]", "Fe2": "4 Si at 2.40 Å, 4 Fe at 2.77 Å and 4 Zr at 2.77 Å [distorted cuboctahedron]", "Si": "5 Fe (4 at 2.40 and 1 at 2.54 Å), 1 Si at 2.75 Å and 4 Zr at 2.83 Å"}, "shortest_distances_of_other_pairs_Å": {"Zr–Zr": 3.92}, "lowest_mixture_of_other_formulas": [{"formula": "ZrFeSi", "space_group": "Pnma", "share_of_atoms": 0.441, "formation_energy_eV_per_atom": -0.705, "structure_is_from": "the Materials Project"}, {"formula": "ZrFe2Si2", "space_group": "I4/mmm", "share_of_atoms": 0.441, "formation_energy_eV_per_atom": -0.563, "structure_is_from": "the Materials Project"}, {"formula": "Fe3Si", "space_group": "Pm-3n", "share_of_atoms": 0.118, "formation_energy_eV_per_atom": -0.217, "structure_is_from": "our own calculations"}], "energy_above_that_mixture_meV_per_atom": 80}, "structure": {"cell": {"a": 7.843}, "sites": [["Zr", "8c", 0.25, 0.25, 0.25], ["Fe", "2a", 0, 0, 0], ["Fe", "12d", 0.25, 0, 0.5], ["Si", "12e", 0.3244, 0, 0]], "relaxed_in": "r²SCAN", "before_relaxation": {"source": "a calculated one from the Alexandria database", "space_group": "Im-3m", "cell": {"a": 7.786}, "sites": [["Zr", "8c", 0.25, 0.25, 0.25], ["Fe", "2a", 0, 0, 0], ["Fe", "12d", 0.25, 0, 0.5], ["Si", "12e", 0.3203, 0, 0]]}}, "notes_on_the_results": {"notes": ["The Fe₃Si in the mixture lies 15 meV per atom below a measured form, which is in space group Fm-3m (COD 9015475).", "The relaxed crystal is itself among the listed phases, one from Alexandria.", "The magnetic order is undecided, since the lowest states are too close to rank with confidence.", "In its magnetic order, a distortion strains the crystal by up to 0.5% and shifts atoms by up to 0.02 Å, which is averaged out in the structure that is given."]}, "run_times": {"relaxation_and_ground_state": ["The learned potential PET-OMat, first guess at the structure, which DFT may not use (17 atoms): 9 s on 4 vCPUs (AMD EPYC).", "r²SCAN single point (17 atoms, 4×4×4 k-mesh, spin-polarised): 3.3 min on 4 vCPUs (AMD EPYC).", "r²SCAN relaxation, 5 runs (spin-polarised): from 14 s (17 atoms, 6×6×6 k-mesh, 5 steps) to 73 s (17 atoms, 6×6×6 k-mesh, 11 steps) on 16 vCPUs (AMD EPYC), summing to 3.5 min.", "r²SCAN single point, 5 runs (17 atoms, 6×6×6 k-mesh, light settings): from 10 s to 17 s (spin-polarised) on 4 vCPUs (AMD EPYC), summing to 70 s.", "r²SCAN single point, 18 runs (spin-polarised): from 9 s (17 atoms, 6×6×6 k-mesh, light settings) to 77 s (34 atoms, 256 k-points) on 16 vCPUs (AMD EPYC), summing to 6.0 min.", "r²SCAN single point with band energies (34 atoms, 256 k-points, bands at 91 k-points, spin-polarised): 1.9 min on 16 vCPUs (AMD EPYC).", "Together these used 3.4 vCPU-hours."]}}